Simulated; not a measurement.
{"formula": "CsCaVO4", "space_group": "P2_1/m", "property": "Bader charges", "method": {"name": "r²SCAN, with Bader's analysis of the density", "program": "our DFT code", "known_error": "In our tests on over 100 crystals, our DFT code's and VASP's mean charges of an element differed by 0.01 e in the median, and by about 0.3 e at most, in perchlorates, where our DFT code's match a calculation with all the electrons."}, "notes": ["Sites are numbered by element in the order of the structure's list, and are given only where an element's atoms differ by 0.05 e or more.", "A Bader charge is not an oxidation state: in a salt it's usually smaller, and in an alloy it also counts how the atoms share the space.", "Our own script averages the atoms' charges, and gives any maximum of the density on a bond between two like atoms of a non-metal or metalloid to those atoms.", "The remaining notes are on the crystal's structure and ground state.", "In a chromate or an alkali metal's vanadate, the gap in r²SCAN can be too wide, as four were by 15 to 23% in our tests."], "values": {"mean_charges_e": {"Cs": 0.88, "Ca": 1.61, "V": 2.2, "O": -1.17}, "charges_of_unlike_sites_e": {"O1": -1.17, "O2": -1.13, "O3": -1.2}, "mean_basin_volumes_Å3": {"Cs": 36.6, "Ca": 12.5, "V": 7.4, "O": 17.9}}, "structure": {"cell": {"a": 5.83, "b": 5.948, "c": 7.917, "beta": 107.26}, "sites": [["Cs", "2e", 0.2134, 0.25, 0.4347], ["Ca", "2e", 0.2913, 0.25, 0.957], ["V", "2e", 0.7486, 0.25, 0.8501], ["O", "2e", 0.9235, 0.25, 0.7106], ["O", "2e", 0.9442, 0.25, 0.0554], ["O", "4f", 0.4425, 0.5232, 0.1728]], "relaxed_in": "r²SCAN", "starting_structure": "a calculated one from the Alexandria database"}, "ground_state": {"method": "r²SCAN", "program": "our DFT code", "energy_above_hull_meV_per_atom": 0, "magnetic_order": "none"}, "notes_on_the_results": {"notes": ["The basins leave out 2% of the cell, where the density is under 0.001 electrons per bohr³."]}, "run_times": {"this_property": ["Our DFT code, r²SCAN single point with Bader charges (14 atoms, 160 k-points): 9 s on 16 vCPUs (AMD EPYC)."]}}